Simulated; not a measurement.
{"reaction": "RhCp(CO)(NCMe) → RhCp(CO) + MeCN", "what": "Loss of NCMe from (acetonitrile)(carbonyl)(cyclopentadienyl)rhodium as a neutral molecule, in the gas", "ligands": {"Cp": "cyclopentadienyl", "CO": "carbonyl", "NCMe": "acetonitrile"}, "about": "Each species is calculated as one uncharged molecule in vacuum, in its lowest form found, whatever its form in a real solid, liquid or vapour. Molecules are chosen to fill series, and some have never been made.", "series": ["Loss of NCMe from MCp(CO)(NCMe) as a neutral molecule, in the gas", "Loss of L from RhCp(CO)L as a neutral molecule, in the gas"], "method": {"program": "The DFT code, in Gaussian basis sets, with all electrons and scalar relativity (X2C).", "structures": "Shapes, conformers and spins were searched with the learned potential OrbMol-v2. The lowest few of each spin were then relaxed in PBE0-D3(BJ), which also gave the harmonic vibrations. That used x2c-TZVPPall on C and H, and the energies' basis on other atoms.", "energies": "Single points on those structures, each with a search for lower electronic states, in x2c-TZVPPall (quadruple zeta from K on) with added diffuse functions, and with no counterpoise correction. Open shells are unrestricted, and so is a singlet where that lowers it. Each species has the spin that is lowest in ωB97M-V, which is the main method. ωB97M(2) is a double hybrid. Its second-order term can fail badly for a partly filled d shell, above all in the first row.", "CCSD(T)": "On restricted Hartree–Fock orbitals, in x2c-TZVPPall, plus MP2's change on going to x2c-QZVPPall with added diffuse functions. Hf to Hg instead have cc-pwCVTZ-PP and cc-pwCVQZ-PP, with core potentials. The valence is correlated, with any shells just under it, and the rest is frozen. It isn't extrapolated to a complete basis.", "thermal_terms": "An ideal gas at 1 bar, of rigid rotors with PBE0-D3(BJ)'s unscaled harmonic vibrations. The entropy of modes under about 100 cm⁻¹ is damped by Grimme's formula. Only one conformer counts, so entropies and free energies of floppy molecules are rough. All the methods share these terms, and the spin–orbit shift.", "charges_and_bond_orders": "Intrinsic charges and spin populations come from the DFT code's own form of intrinsic atomic orbitals, and bond orders are Wiberg–Mayer indices in similar orbitals.", "spin_orbit_coupling": "Its shift is that of self-consistent two-component PBE0, in a triple-zeta basis with spin–orbit core potentials on heavy atoms. A light degenerate radical has its first-order lowering instead, and a free F, Cl or Br atom has its hydride's shift plus that lowering (an atom's from the DFT code's built-in PBE atom)."}, "check_against_measurements": "This reaction counts as unchecked, as the check had too few cases like it. On 25 measured binding enthalpies of neutral ligands (mostly CO on transition metals, and amines and ethers on group 13), ωB97M-V is off by a mean of 13 kJ/mol (12%), and misses the marks that were set beforehand.", "check_of_the_search": "Of 139 random reactions that were searched again, with 2.5 times the effort and other random starts, 0 of 263 species and 2 of 32 saddles came out over 4 kJ/mol lower. The largest fall in a barrier was 41 kJ/mol (13%). The reaction enthalpies moved by a mean of 0.1 kJ/mol (0.04%). That leaves out 1 whose repeat hadn't ended.", "doubts": ["Some of these results are doubtful; see the notes after them."], "products_less_reactants": {"enthalpy_at_298_K_kJ_per_mol": {"ωB97M-V": 122.0, "PBE0-D3(BJ)": 136.7, "r²SCAN-D4": 144.0, "ωB97M(2)": 143.1, "CCSD(T)": 135.8}, "agreement": "The 5 values agree on its sign. They span 22 kJ/mol, or 18% of ωB97M-V's.", "its_parts_kJ_per_mol": {"ωB97M-V electronic energy": 130.3, "spin–orbit shift": -0.7, "PBE0-D3(BJ) zero-point energy": -7.5, "heating to 298 K": 0.0}, "PBE0-D3(BJ)_entropy_at_298_K_J_per_mol_K": 149, "ωB97M-V_Gibbs_energy_at_1_bar_kJ_per_mol": {"298 K": 78, "500 K": 45, "700 K": 13}, "D3(BJ)_dispersion's_part_of_PBE0's_value_kJ_per_mol": 9.7}, "the_broken_bond_in_PBE0-D3(BJ)": {"ligand": "NCMe", "distances_Å": {"Rh–N": 1.976}, "bond_order": 0.5, "relaxed_force_constant_N_per_m": 191, "ligand's_intrinsic_charge_e": 0.08, "ligand's_Bader_charge_e": -0.02, "electronic_energy_to_part_the_unrelaxed_fragments_kJ_per_mol": 146, "their_relaxation_afterwards_kJ_per_mol": {"the rest": -2, "the ligand": 0}}, "ceilings_on_the_rate": {"method": "A rough ceiling, as no path was searched: the equilibrium constant, times the rate at which the two products would rejoin if every collision of hard spheres 5 Å across did so, and at most kT/h. A barrier to rejoining, a change of spin or the need to line up makes the real rate lower, perhaps by powers of ten. It's the forward rate alone, in the high-pressure limit, so a small molecule at a reactor's pressure can be far slower, and a surface far faster. The rates aren't checked against measurements, and an error of 10 kJ/mol changes one 8-fold at 300 °C. The methods share their entropies, whose error can be tenfold too, and isn't in the spread.", "200 °C": {"log10_of_the_rate_per_s": {"ωB97M-V": 4.4, "PBE0-D3(BJ)": 2.7, "r²SCAN-D4": 1.9, "ωB97M(2)": 2.0, "CCSD(T)": 2.8}, "spread_across_methods_in_powers_of_ten": 2.4, "in_ωB97M-V": {"set_by": "the products' parting", "ΔH_kJ_per_mol": 120, "log10_of_the_prefactor_of_exp(−ΔH/RT)_per_s": 17.6}}, "300 °C": {"log10_of_the_rate_per_s": {"ωB97M-V": 6.7, "PBE0-D3(BJ)": 5.4, "r²SCAN-D4": 4.7, "ωB97M(2)": 4.8, "CCSD(T)": 5.5}, "spread_across_methods_in_powers_of_ten": 2.0, "in_ωB97M-V": {"set_by": "the products' parting", "ΔH_kJ_per_mol": 119, "log10_of_the_prefactor_of_exp(−ΔH/RT)_per_s": 17.5}}, "400 °C": {"log10_of_the_rate_per_s": {"ωB97M-V": 8.4, "PBE0-D3(BJ)": 7.2, "r²SCAN-D4": 6.7, "ωB97M(2)": 6.8, "CCSD(T)": 7.3}, "spread_across_methods_in_powers_of_ten": 1.7, "in_ωB97M-V": {"set_by": "the products' parting", "ΔH_kJ_per_mol": 117, "log10_of_the_prefactor_of_exp(−ΔH/RT)_per_s": 17.5}}}, "species": [{"species": "RhCp(CO)(NCMe)", "name": "(acetonitrile)(carbonyl)(cyclopentadienyl)rhodium", "formula": "C8H8NORh", "spin": "singlet", "spins_tried": ["singlet", "triplet"], "starts_relaxed": {"by the learned potential": 38, "by DFT, until clearly higher": 2}, "in_PBE0-D3(BJ)": {"bonds_to_the_centre": [{"ligand": "Cp", "count": 1, "binds": "by 5 of its 5 possible donor atoms", "distances_Å": {"Rh–C": [2.169, 2.283, 2.284, 2.3, 2.3]}, "sum_of_those_bonds'_orders": 1.06, "ligand's_intrinsic_charge_e": -0.44}, {"ligand": "CO", "count": 1, "distances_Å": {"Rh–C": 1.819}, "bond_order": 1.17, "relaxed_force_constant_N_per_m": 359, "ligand's_intrinsic_charge_e": -0.16}, {"ligand": "NCMe", "count": 1, "distances_Å": {"Rh–N": 1.976}, "bond_order": 0.5, "relaxed_force_constant_N_per_m": 191, "ligand's_intrinsic_charge_e": 0.08}], "angles_degrees": {"C–Rh–Cp": [137], "C–Rh–N": [91], "Cp–Rh–N": [133]}, "centre's_charge_e": {"intrinsic": 0.52, "Bader": 0.51}, "dipole_moment_D": 5.48, "highest_filled_level_eV": -4.82, "orbital_gap_eV": 4.25, "zero_point_energy_kJ_per_mol": 366.4, "entropy_at_298_K_J_per_mol_K": 458, "strongest_harmonic_infrared_bands_[cm⁻¹,km/mol]": [[580, 28], [789, 77], [986, 24], [2061, 997], [2388, 136]], "atoms_Å": "Rh 0.000 0.000 0.000; C -1.529 -1.406 0.948; C -0.653 -2.068 0.027; C 0.664 -2.103 0.592; C 0.626 -1.338 1.763; C -0.730 -0.907 1.983; H -2.592 -1.269 0.831; H -0.963 -2.581 -0.871; H 1.529 -2.580 0.161; H 1.464 -1.119 2.406; H -1.070 -0.314 2.819; C -0.140 0.462 -1.754; O -0.224 0.769 -2.859; C 1.504 4.193 1.018; C 1.029 2.865 0.702; N 0.651 1.812 0.444; H 1.780 4.713 0.100; H 2.381 4.137 1.665; H 0.727 4.766 1.525"}}, {"species": "RhCp(CO)", "name": "carbonyl(cyclopentadienyl)rhodium", "formula": "C6H5ORh", "spin": "singlet", "spins_tried": ["singlet", "triplet"], "electronic_energies_of_other_low_spins_over_this_one_kJ_per_mol": {"triplet": {"ωB97M-V": 8.7, "PBE0-D3(BJ)": 3.5, "r²SCAN-D4": 1.0, "ωB97M(2)": 16.2}}, "starts_relaxed": {"by the learned potential": 82, "by DFT, until clearly higher": 2}, "in_PBE0-D3(BJ)": {"bonds_to_the_centre": [{"ligand": "Cp", "count": 1, "binds": "by 5 of its 5 possible donor atoms", "distances_Å": {"Rh–C": [2.115, 2.259, 2.259, 2.307, 2.308]}, "sum_of_those_bonds'_orders": 1.35, "ligand's_intrinsic_charge_e": -0.33}, {"ligand": "CO", "count": 1, "distances_Å": {"Rh–C": 1.829}, "bond_order": 1.17, "relaxed_force_constant_N_per_m": 320, "ligand's_intrinsic_charge_e": -0.15}], "angles_degrees": {"C–Rh–Cp": [137]}, "centre's_charge_e": {"intrinsic": 0.49, "Bader": 0.39}, "dipole_moment_D": 2.36, "highest_filled_level_eV": -5.4, "orbital_gap_eV": 2.83, "zero_point_energy_kJ_per_mol": 239.7, "entropy_at_298_K_J_per_mol_K": 364, "strongest_harmonic_infrared_bands_[cm⁻¹,km/mol]": [[565, 19], [788, 72], [1030, 21], [1388, 12], [2065, 1076]], "atoms_Å": "Rh 0.000 0.000 0.000; C 1.709 1.435 -0.586; C 0.484 2.105 -0.661; C -0.117 2.011 0.646; C 0.835 1.415 1.550; C 1.925 1.011 0.772; H 2.392 1.267 -1.405; H 0.049 2.567 -1.531; H -1.059 2.452 0.933; H 0.705 1.276 2.610; H 2.794 0.477 1.127; C -1.739 -0.560 0.103; O -2.834 -0.896 0.172"}}, {"species": "MeCN", "name": "acetonitrile", "formula": "C2H3N", "smiles": "CC#N", "spin": "singlet"}], "notes_on_the_results": {"doubts": ["The DFT code warned of RhCp(CO) in r²SCAN-D4 (changed spin), so that method's value is less sure.", "In ωB97M-V the triplet of RhCp(CO) is only 9 kJ/mol higher, which is too little to be sure of its spin."]}, "run_times": ["search over shapes, conformers and spins, with the learned potential OrbMol-v2, 3 runs (6 to 19 atoms): 12 to 181 s each on 4 vCPUs (AMD EPYC).", "PBE0-D3(BJ) relaxations and vibrations, in the DFT code, 2 runs (13 to 19 atoms): 418 to 498 s each on 8 vCPUs (AMD EPYC).", "single points in four functionals, with PBE0's charges and bond orders, in the DFT code, 3 runs (13 to 19 atoms): 153 to 335 s each on 8 vCPUs (AMD EPYC).", "PBE0-D3(BJ) relaxations and vibrations, in the DFT code (6 atoms): 22 s on 4 vCPUs (AMD EPYC).", "single points in four functionals, with PBE0's charges and bond orders, in the DFT code (6 atoms): 14 s on 4 vCPUs (AMD EPYC).", "PBE0 single points without and with spin–orbit coupling, in the DFT code (19 atoms): 24 s on 8 vCPUs (AMD EPYC).", "CCSD(T) in a triple-zeta basis, and MP2 in a quadruple-zeta one, in the DFT code (19 atoms): 25 s on one H100.", "PBE0 single points without and with spin–orbit coupling, in the DFT code, 2 runs (6 to 13 atoms): 4 to 126 s each on 4 vCPUs (AMD EPYC).", "CCSD(T) in a triple-zeta basis, and MP2 in a quadruple-zeta one, in the DFT code (13 atoms): 193 s on 16 vCPUs (AMD EPYC).", "CCSD(T) in a triple-zeta basis, and MP2 in a quadruple-zeta one, in the DFT code (6 atoms): 6 s on 4 vCPUs (AMD EPYC).", "PBE0-D3(BJ) single points of the two unrelaxed fragments, in the DFT code (13 atoms): 35 s on 8 vCPUs (AMD EPYC)."]}